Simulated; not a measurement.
{"formula": "CuInS2", "space_group": "I-42d", "property": "an insulator's quasiparticle gap, as photoemission measures it", "method": {"name": "G₀W₀, starting from the crystal as relaxed in r²SCAN", "program": "dft", "settings": {"start": "PBE"}, "in_general": "One step of many-body perturbation theory corrects a starting functional's band edges for screened exchange and correlation. Excitons, phonons and spin–orbit coupling, which usually lower absorption edges, are left out. Started from r²SCAN it averaged 0.1 eV above 24 simple solids' measured gaps, and started from HSE06 0.3, scattering by 0.2. From r²SCAN, shallow filled d levels left gaps too narrow, by 1.4 eV in CuCl and 0.5 in ZnO, probably partly because our basis is incomplete. The DFT code calculates the quasiparticle levels. Our own scripts extrapolate them in plane waves and k-points, interpolate the corrections onto the crystal's denser bands, and for heavy atoms may estimate spin–orbit coupling from its effect in r²SCAN."}, "values": {"band_gap_by_G₀W₀_from_PBE_in_eV": null, "least_direct_gap_by_G₀W₀_from_PBE_in_eV": null, "excess_of_the_least_direct_gap_over_the_band_gap_by_G₀W₀_from_PBE_in_eV": null}, "structure": {"cell": {"a": 5.521, "c": 11.132}, "sites": [["Cu", "4a", 0, 0, 0], ["In", "4b", 0, 0, 0.5], ["S", "8d", 0.2217, 0.25, 0.125]], "relaxed_in": "r²SCAN", "starting_structure": "a measured one from the Crystallography Open Database"}, "notes_on_the_results": {"notes": ["G₀W₀ from PBE: no result, since PBE leaves this crystal with no gap, or one under 0.1 eV, and so would screen it as a metal. It counts as no value, but on 32 k-points and with nothing extrapolated, the start's gap was 0.04 eV, and G₀W₀'s was 0.42."]}, "run_times": {"this_calculation": ["G₀W₀@PBE quasiparticle energies with their ground state (8 atoms, 32 k-points, 429 bands, 100 eV screening cutoff): 2.3 min on 4 vCPUs (Intel Xeon)."]}}